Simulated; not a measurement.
{"what": "The least recoil energy that knocks H off a surface, as in sputtering and in the ion step of plasma atomic layer etching", "surface": "bare Si(100), with buckled dimers (p(2×2)), then modified (added HCl: 1 in the cell, or 0.8 per nm²)", "kick": "It's given to the H atom, along the outward normal.", "series": "Other records change the material, its ending, the modifier, its coverage, the kicked atoms or the angle.", "method": "Born–Oppenheimer molecular dynamics in plane-wave PAW DFT, with r²SCAN in VASP, a cutoff of 400 eV and no dipole correction. It has a shifted 2×2 mesh, Gaussian smearing of 0.08 eV, whose free energy it follows, and the PAW files Cl, H and Si.", "search": "The kicked atoms are given one common velocity, and the rest start still, at 0 K. Velocity Verlet moves them on VASP's forces, with no thermostat and a time step that keeps each move under about 0.1 Å. As bonds stretch, the electrons are solved again from spin-polarised starts, and a lower state is taken. A trial near the threshold then goes back to about where that state became the lower. The energy that it still gains is added to the outward motion of the kicked atoms and their ligands. A trial ends once the leading atom has turned back, or has come clear, with whatever it carries, by 2.5 Å more than the covalent radii's sum and at least 4 Å, or by 0.8 Å less once it's over the whole slab and pulled by under 0.2 eV/Å. One that does neither in 1.6 ps or 700 steps, or that nears the slab's next image, counts as not leaving. One that is clear counts as leaving if it has energy to spare. That is its kinetic energy along the normal, less the binding that remains and the numerical drift of the total energy, of which a hot molecule, or one with atoms that weren't kicked, is charged only its rise's share. The binding comes from the slab and the fragment calculated apart, each neutral and as it stands. Kicks are tried until one that takes it off and one that doesn't lie within 6%. That assumes that a stronger kick never does less, which can fail where the atom runs into others or can take them with it. Where that seemed likely, a weaker kick was tried too.", "limits": "This is one site and one direction, and counts only the first flight. What leaves is taken to be neutral, and the electrons stay in their lowest state that was found. Their total spin is free to change, which a real flight may be too quick for, and would then cost more. There are no vibrations, which would spread the threshold, and no spin–orbit coupling, which would lower it for a heavy open-shell atom. It isn't the ion energy at which sputtering begins, since an ion passes on only part of its energy, and that has to be turned outwards.", "check_against_measurements": "Three thresholds in r²SCAN were checked against electron-beam damage. A threshold's largest part is the energy to free an atom, which was checked by 24 elements' cohesive energies, without zero-point or spin–orbit terms. In r²SCAN those are a mean of 0.36 eV (6%) off, and the differences between elements 0.51 eV (25%), of which 94% have the right sign. The three thresholds meet the marks that were set beforehand, but those differences miss theirs, of 20%, so a comparison between elemental solids is rough. Its bonds to other elements weren't checked.", "slab": "ClH₁₇Si₅₆, over 118 Å². The slab was cut from the bulk crystal, with 7 atomic layers and an H-capped back. The lowest 2 layers and their H are held. Of the surface before its modification: The p(2×2) buckling stands in for the real face's closely related c(4×2). The modified layer is the lowest, in r²SCAN+rVV10 in our DFT code, of those that learned potentials proposed after 4,089 trial structures. A plasma leaves a layer that is less ordered, and often thicker. Its lattice is r²SCAN+rVV10's, from our DFT code. Its free atoms were relaxed in r²SCAN in VASP, to a largest force of 0.04 eV/Å.", "threshold_in_r²SCAN": {"eV": 3.59, "between_eV": [3.491, 3.683], "found": "as the middle of those two kicks, to within 2.7%", "the_H_leaves_just_above_it_as": "H", "ratio_to_the_frozen_removal_energy": 1.03}, "the_kicked_atoms": {"about": "In r²SCAN, before the kick. Bonds are judged by distance, up to 1.25 times the covalent radii's sum, but none is counted between a compound's cations, and only one for an H on a non-metal. Bader's charges scatter by about 0.1 e between like atoms, and divide a bond between the host's own atoms unreliably.", "kicked_mass_Da": 1.0, "depth_of_the_H_under_the_highest_atom_Å": 0.49, "bonds_to_the_rest_Å": {"H–Si": [1.49]}, "Bader_charges_e": {"the_kicked_H": -0.6, "mean_of_the_atoms_that_hold_it": {"Si": 0.76}}, "the_slab's_gap_on_these_k_points_eV": 0.63}, "frozen_removal_energy": {"about": "The energy to take the kicked atoms far away with every atom frozen, theirs and the slab's, as single points on the r²SCAN structure. The slab and the free atoms are each neutral, and each the lowest that a few starting spins led to. The other methods start from r²SCAN's electronic states, and only rVV10 has long-range dispersion. Nothing relaxes, so it's more than a desorption energy.", "eV": {"r²SCAN": 3.48, "r²SCAN+rVV10": 3.49, "PBEsol": 3.47, "RPBE": 3.32, "HSE06": 3.47}, "the_methods": "agree that it costs energy", "spread_eV": 0.18, "spread_%_of_r²SCAN's": 5.1, "moments_in_r²SCAN_μB": {"free H": 1, "the slab that is left": 1.0}}, "trials_in_r²SCAN": [{"kick_eV": 3.491, "outcome": "the H turned back", "after_fs": 42, "steps_calculated": 41, "highest_rise_Å": 2.19, "gained_by_changes_of_spin_state_eV": 0.04, "drift_of_the_total_energy_%_of_the_kick": 0.1}, {"kick_eV": 3.683, "outcome": "H leaves", "after_fs": 19, "steps_calculated": 27, "highest_rise_Å": 2.29, "kinetic_energy_along_the_normal_eV": 0.19, "binding_that_remains_eV": 0.09, "spare_eV": 0.09, "gained_by_changes_of_spin_state_eV": 0.01, "drift_of_the_total_energy_%_of_the_kick": 0.1}, {"kick_eV": 5.173, "outcome": "H leaves", "after_fs": 10, "steps_calculated": 26, "highest_rise_Å": 2.31, "kinetic_energy_along_the_normal_eV": 1.72, "binding_that_remains_eV": 0.08, "spare_eV": 1.63, "gained_by_changes_of_spin_state_eV": 0.01, "drift_of_the_total_energy_%_of_the_kick": 0.1}], "the_slowest_flight_that_left": {"about": "In r²SCAN, after the kick of 3.683 eV. The rise, the kinetic energy and the pull are along the normal, for the centre of mass of the kicked atoms with any ligands that hung on them, less any that have broken away. Their moment is that within the PAW spheres, which hold only part of it.", "columns": ["fs", "rise_Å", "kinetic_energy_eV", "the_cell's_potential_energy_eV", "pull_back_eV_per_Å", "moment_μB"], "rows": [[2.14, 0.53, 2.58, 1.1, 2.93, 0.0], [4.97, 1.05, 1.16, 2.48, 2.4, 0.0], [9.22, 1.56, 0.5, 3.1, 0.78, 0.32], [15.28, 2.05, 0.25, 3.36, 0.31, 0.36]], "hardest_pull_eV_per_Å": 2.93, "at_a_rise_of_Å": 0.53, "as_H_comes_clear": {"angle_from_the_normal_deg": 27, "kinetic_energy_of_its_sideways_motion_eV": 0.05, "kinetic_energy_of_the_slab_eV": 0.03, "largest_move_of_an_atom_of_the_slab_Å": 0.07}}, "least_energy_of_a_particle_that_could_give_the_kick": {"about": "By the kinematics of one elastic head-on collision, from the r²SCAN threshold. They hold only for one direct hit from behind the atom, as by an electron that has crossed a thin foil, and aren't thresholds for a plasma's ions.", "an_ion_eV": {"He": 5.58, "Ne": 19.8, "Ar": 37.4, "Kr": 76.4, "Xe": 119.0}, "an_electron_keV": 1.65}, "tests_of_the_method": {"The frozen removal energy in r²SCAN on a Γ-centred 3×3 mesh": {"eV": 3.48, "difference_eV": 0.0, "difference_%": 0.0}}, "structure": {"about": "In Å, with atoms counted from 0.", "cell": [[10.872, 0.0, 0.0], [0.0, 10.872, 0.0], [0.0, 0.0, 24.8]], "symbols": ["Si", "Si", "Si", "Si", "Si", "Si", "Si", "Si", "Si", "Si", "Si", "Si", "Si", "Si", "Si", "Si", "H", "H", "H", "H", "H", "H", "H", "H", "H", "H", "H", "H", "H", "H", "H", "H", "Si", "Si", "Si", "Si", "Si", "Si", "Si", "Si", "Si", "Si", "Si", "Si", "Si", "Si", "Si", "Si", "Si", "Si", "Si", "Si", "Si", "Si", "Si", "Si", "Si", "Si", "Si", "Si", "Si", "Si", "Si", "Si", "Si", "Si", "Si", "Si", "Si", "Si", "Si", "Si", "Cl", "H"], "positions": [[5.436, 5.436, 2.928], [8.154, 8.154, 2.928], [5.436, 0.0, 2.928], [8.154, 2.718, 2.928], [0.0, 5.436, 2.928], [2.718, 8.154, 2.928], [0.0, 0.0, 2.928], [2.718, 2.718, 2.928], [9.513, 6.795, 4.287], [1.359, 9.513, 4.287], [9.513, 1.359, 4.287], [1.359, 4.077, 4.287], [4.077, 6.795, 4.287], [6.795, 9.513, 4.287], [4.077, 1.359, 4.287], [6.795, 4.077, 4.287], [4.622, 4.638, 2.007], [6.25, 6.233, 2.007], [7.356, 7.339, 2.007], [8.951, 8.968, 2.007], [4.644, 10.056, 2.0], [6.227, 0.815, 2.0], [7.338, 1.927, 2.0], [8.969, 3.509, 2.0], [0.791, 6.251, 2.0], [10.08, 4.62, 2.0], [3.533, 8.945, 2.0], [1.903, 7.362, 2.0], [0.814, 0.798, 2.007], [10.057, 10.074, 2.007], [1.92, 1.904, 2.007], [3.515, 3.532, 2.007], [8.162, 5.428, 5.647], [0.042, 8.116, 5.646], [8.143, 0.01, 5.646], [10.828, 2.762, 5.638], [2.708, 5.446, 5.646], [5.39, 8.199, 5.642], [2.736, 10.853, 5.642], [5.474, 2.676, 5.646], [1.384, 6.782, 7.094], [4.062, 9.527, 7.107], [1.343, 1.376, 6.885], [4.091, 4.056, 6.916], [6.77, 6.82, 6.905], [9.535, 9.5, 6.915], [6.808, 1.334, 7.094], [9.494, 4.095, 7.095], [-0.004, 5.447, 8.493], [2.718, 8.15, 8.516], [0.034, -0.009, 8.22], [2.728, 2.685, 8.221], [5.437, 5.437, 8.239], [8.153, 8.154, 8.236], [5.44, 10.871, 8.516], [8.142, 2.72, 8.493], [4.234, 6.801, 9.778], [6.788, 9.354, 9.777], [4.041, 1.481, 9.75], [6.648, 4.073, 9.768], [9.514, 6.942, 9.765], [1.235, 9.548, 9.75], [9.614, 1.309, 9.719], [1.407, 3.975, 9.719], [3.476, 4.722, 10.498], [5.886, 7.703, 11.233], [2.256, 0.461, 10.908], [5.002, 3.12, 11.195], [7.456, 6.131, 10.503], [10.468, 8.584, 11.196], [8.867, 10.111, 10.498], [0.553, 2.164, 10.964], [2.785, -0.068, 12.846], [0.175, 2.543, 12.355]], "held_atoms": [0, 1, 2, 3, 4, 5, 6, 7, 8, 9, 10, 11, 12, 13, 14, 15, 16, 17, 18, 19, 20, 21, 22, 23, 24, 25, 26, 27, 28, 29, 30, 31], "kicked_atoms": [73], "direction_of_the_kick": [0, 0, 1], "moves_of_over_0.2_Å_by_the_end_of_the_trial_at_3.683_eV": {"H 73": [0.34, -0.35, 2.29]}}, "run_times": ["r²SCAN relaxation in VASP (74 atoms): 207 s on 32 vCPUs (Intel Xeon).", "single point in VASP (r²SCAN), 6 runs (73 to 74 atoms): 56 to 301 s each on 32 vCPUs (AMD EPYC, Intel Xeon).", "single points of a free atom or molecule in VASP, in several spin states (r²SCAN) (1 atoms): 19 s on 16 vCPUs (Intel Xeon).", "a leg of a r²SCAN trajectory in VASP, 3 runs (74 atoms): 1,122 to 2,976 s each on 32 vCPUs (AMD EPYC, Intel Xeon).", "single points in VASP (r²SCAN, r²SCAN+rVV10, PBEsol, RPBE), 2 runs (73 to 74 atoms): 135 to 159 s each on 32 vCPUs (AMD EPYC).", "single points of a free atom or molecule in VASP, in several spin states (r²SCAN, r²SCAN+rVV10, PBEsol, RPBE) (1 atoms): 44 s on 16 vCPUs (Intel Xeon).", "r²SCAN single point in VASP, with Bader's charges by critic2 (74 atoms): 86 s on 32 vCPUs (AMD EPYC).", "single points in VASP (r²SCAN, HSE06), 2 runs (73 to 74 atoms): 596 to 1,387 s each on 32 vCPUs (AMD EPYC).", "single points of a free atom or molecule in VASP, in several spin states (r²SCAN, HSE06) (1 atoms): 64 s on 16 vCPUs (AMD EPYC)."]}